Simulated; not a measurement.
{"fragment": "O", "formula": "O", "covered_by": "cymene*, 1 in the cell, or 0.6 a nm²", "abbreviations": {"cymene": "p-cymene, C10H14"}, "face": "Ru(10-15)", "about": "Part of a network of reactions for the thermal atomic layer deposition of Ru on itself. The slab was cut from the crystal at rev-vdW-DF2's lattice (a = 2.711, c = 4.276 Å), and is 7.2 Å thick, with its lowest 50% of atoms held. It has narrow (0001) terraces, between steps of both close-packed sorts. In rev-vdW-DF2's tests of this slab with Cl, CO and an adatom, a finer k-mesh than the energies' moved an energy of adsorption by up to 0.01 eV (0.6%), a wider cell (where the site was the same) by 0.01 eV (0.6%), and more held layers by 0.13 eV (7.0%), where the percentages are of those energies' mean size.", "method": "Plane-wave PAW DFT in our DFT code. rev-vdW-DF2 made the structures and vibrations, from starts that learned potentials proposed, and r²SCAN+rVV10, optB88-vdW and RPBE are single points on those structures. optB88-vdW is close kin to rev-vdW-DF2, so their agreement shows little. RPBE has no dispersion, so it binds large fragments too weakly, to the slab and to each other. A star marks what is adsorbed. Energies are electronic, with no zero-point energy unless they say so. PET-MAD ran with D3 dispersion. The slab is Ru100, with its lowest 50 atoms held, in a cell of 1.69 nm² by 25 Å, with a dipole correction. Its k-mesh is 2×2 shifted for structures and 2×2 shifted for energies, which are extrapolated from a Gaussian smearing of 0.2 eV. Each energy had a search for lower electronic states. rev-vdW-DF2's also tested for a magnet, and the other methods have spin only where it found one. In a bond or a structure the slab's atoms are marked (s) and the layer's (l), and z is from the slab's highest atom under the layer alone. Atoms count as bonded within 1.22 times the sum of their covalent radii plus 0.1 Å, and hollows of different stacking aren't told apart. Wavenumbers are with the slab held still, so by the reduced mass the stretch of a bond to one of its atoms is too low, by up to about half where that atom is much the lighter. The layer is held still too, so the stretch of a heavy atom's bond to one of its light atoms can be several times too low. The layer's copies are spectators, and whatever the equation names is added to them. Every structure has that same count, which stay whole on the slab but are arranged anew, and its energy is taken against the layer alone, as its own search arranged it, which needn't be the lowest way. What is added can squeeze the spectators into the rest of a small cell, which can cost more than on a wide face at this coverage. Only a metal atom that is added, bare or in a complex, may bond to spectators, and not if one of its ligands is their like. Any other bond to one counts as another species, and so as another step. Whether such a layer would form, or last at a process's temperature, isn't tested here.", "the_layer_alone_in_rev-vdW-DF2": {"copies_by_their_bonds": {"C to 1 Ru (×5); H to 1 Ru": 1}}, "known_errors": ["Against 9 binding energies of H, O and small molecules on Ru, Rh and Ir, derived from measurements, the mean absolute error was 0.33 eV (29% of the mean size) in rev-vdW-DF2, 0.49 (43%) in r²SCAN+rVV10, 0.33 (29%) in optB88-vdW and 0.29 (25%) in RPBE. In rev-vdW-DF2, all of them were too strong. RPBE's error is mostly that of NH₃ and two alkanes, which it binds too weakly or not at all. In rev-vdW-DF2, 7 differences between them of over 0.2 eV (0.61 on average) were 25% off, and 100% had the right sign. So rev-vdW-DF2 missed our pass mark (0.2 eV and 25%, with differences under 50% off and 85% right in sign). Trends between faces are barely tested. No measured case had a halogen, a precursor or a large ligand, or was on Mo or a compound.", "That check is of clean faces. Among spectators only two values were checked, water's binding among O on Ru and CO's barrier to burning among O on Rh (with 0.44 of a layer, against the measured 0.5), and the mean absolute error was 0.18 eV (20% of the mean size) in rev-vdW-DF2, 0.33 (37%) in r²SCAN+rVV10, 0.18 (21%) in optB88-vdW and 0.27 (30%) in RPBE. These are too few for a pass.", "A lower arrangement may exist. A fragment that is no step's reactant has seldom had such a start.", "Of 161 random states and tops on covered faces, a search twice as long from another seed found one lower by over 0.1 eV for 29 (18%), by 1.12 eV at most, and only a higher one for 25. It found one for 1 of the 2 that had none.", "In 14 random cases with no spin in the narrower cells, VASP's r²SCAN+rVV10 gave the saddles' heights over their two ends within 0.008 eV of this program's on average (1.0% of their mean size), and 0.04 eV at worst."], "search": "The learned potential PET-MAD relaxed 66 starts, and then 32 changes to the lowest. Some were set aside, as a spectator broke up (2 starts); it bonded to a spectator (1 start). Another learned potential relaxed the lowest again. DFT relaxed 4 of the proposed structures.", "reaction": "H2O(g) → O* + H2(g)", "its_energy_eV": {"covered": {"rev-vdW-DF2": -0.8, "r²SCAN+rVV10": -0.81, "optB88-vdW": -0.88, "RPBE": -0.54, "range": "0.34 eV, 45% of their mean size (0.08 eV without RPBE)", "signs": "agree"}, "clean": {"rev-vdW-DF2": -0.78, "r²SCAN+rVV10": -0.83, "optB88-vdW": -0.83, "RPBE": -0.46}}, "rise_from_the_clean_face_eV": {"rev-vdW-DF2": -0.03, "r²SCAN+rVV10": 0.02, "optB88-vdW": -0.05, "RPBE": -0.08, "range": "0.10 eV, of values near zero (0.07 eV without RPBE)", "signs": "too near zero to tell"}, "in_rev-vdW-DF2": {"bonded": "O to 2 Ru", "bonded_on_the_clean_face": "O to 2 Ru", "bonds_to_the_slab_Å": {"O1–Ru(s)": [1.89, 1.89]}, "bader_charge_e": -0.83, "work_function_eV": {"the_layer_alone": 4.07, "with_it": 4.25}, "wavenumbers_cm-1": "174 412 545", "to_the_nearest_spectators_Å": ["O1–H(l) 4.68"], "structure_Å": "O1 0.00 0.00 1.29; Ru(s) -0.50 1.36 0.07; Ru(s) 0.87 -1.16 0.07; H(l) -2.26 -4.01 2.14"}, "notes": ["Some of the clean face's values are from a cell of another width."], "run_times": ["a search for a fragment's layers with the learned potential PET-MAD (220 atoms): 4,286 s on 16 vCPUs (AMD EPYC).", "anneals by molecular dynamics, and relaxations with a learned potential, and not DFT (124 atoms): 98 s on one shared H100.", "relaxations with a learned potential, and not DFT, 2 runs (124 to 125 atoms): 2 s each on one shared H100.", "rev-vdW-DF2 relaxation of a slab in our DFT code, 10 runs (124 to 125 atoms): 366 to 2,721 s each on 16 vCPUs (AMD EPYC, Intel Xeon).", "rev-vdW-DF2 single point on a slab in our DFT code, with a search for lower electronic states, 3 runs (124 to 125 atoms): 75 to 1,983 s each on 16 vCPUs (AMD EPYC, Intel Xeon).", "a search for a fragment's poses with the learned potential PET-MAD (101 atoms): 71 s on 16 vCPUs (AMD EPYC).", "a search for a fragment's poses among spectators with the learned potential PET-MAD (125 atoms): 276 s on 16 vCPUs (AMD EPYC).", "r²SCAN+rVV10 single point on a slab in our DFT code, with a search for lower electronic states, 2 runs (124 to 125 atoms): 357 to 368 s each on 16 vCPUs (AMD EPYC).", "optB88-vdW single point on a slab in our DFT code, with a search for lower electronic states, 2 runs (124 to 125 atoms): 65 to 100 s each on 16 vCPUs (AMD EPYC).", "RPBE single point on a slab in our DFT code, with a search for lower electronic states, 2 runs (124 to 125 atoms): 107 to 129 s each on 16 vCPUs (Intel Xeon).", "rev-vdW-DF2 force constants of an adsorbate by finite differences in our DFT code (125 atoms): 319 s on 16 vCPUs (Intel Xeon)."]}